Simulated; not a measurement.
{"formula": "Rb2WO4", "space_group": "C2/m", "property": "phonon spectrum", "method": {"name": "harmonic phonons by finite displacements in r²SCAN", "program": "The DFT code for the forces and phonopy 4.13 for the interpolation, with our own scripts for the force constants and sums", "known_error": "In our tests of r²SCAN on insulators without moments, the highest optical frequency at Γ, without any longitudinal shift, was typically 1.3% from the measured one (91 crystals) and the entropy at 298 K 1.2% (62), with nine in ten within about 6 and 4%, but one soft polar mode was 30% too low."}, "notes": ["The force constants are from frozen waves at 6 distinct wavevectors, on a superlattice that is at least 12 Å across.", "The LO–TO splitting is from Born charges and ε∞ found by perturbation theory with r²SCAN.", "The sums over the modes are given whether or not the crystal survives to each temperature, and leave out anharmonicity and thermal expansion.", "An instability between the calculated wavevectors could be missed, as could a weak one to a uniform strain.", "The Debye temperature is that of a Debye spectrum with the same mean frequency, and can lie far from the usual one, which rests on the sound waves.", "The dispersion's lines are in the reciprocal axes of the conventional cell, and run from Γ up to the wave that doubles the primitive cell. A point with * is interpolated, which is least sure for the lowest branches, and can make a real mode imaginary. At ζ = 0 the longitudinal modes have their shift for that direction.", "Wavevectors q are in the reciprocal axes of the conventional cell.", "The values leave out spin–orbit coupling.", "The remaining notes are on the crystal's structure and ground state.", "In a wide-gap oxide of Ti, V, Nb, Ta, Mo or W, the gap in r²SCAN is typically 0 to 15% below the measured edge of absorption, by our tests."], "structure": {"cell": {"a": 12.874, "b": 6.27, "c": 7.874, "beta": 115.82}, "sites": [["Rb", "4i", 0.0104, 0, 0.2368], ["Rb", "4i", 0.3444, 0, 0.2553], ["W", "4i", 0.3257, 0, 0.7774], ["O", "4i", 0.1746, 0, 0.6258], ["O", "4i", 0.4097, 0, 0.6472], ["O", "8j", 0.1421, 0.2681, 0.0782]], "relaxed_in": "r²SCAN", "starting_structure": "a measured one from the Crystallography Open Database"}, "values": {"has_imaginary_modes": false, "highest_frequency_cm-1": 939, "optical_frequencies_at_gamma_cm-1": [38, 40, 51, 57, 64, 70, 70, 72, 73, 91, 92, 100, 100, 104, 107, 108, 113, 115, 142, 145, 146, 294, 305, 313, 314, 322, 325, 325, 332, 350, 351, 825, 828, 830, 830, 835, 848, 937, 938], "frequencies_at_zone_boundary_cm-1": {"q = (0, 0, 1/2)": [15, 21, 32, 41, 51, 63, 71, 73, 73, 75, 75, 82, 89, 90, 100, 102, 102, 104, 106, 108, 130, 132, 133, 161, 297, 308, 312, 321, 325, 327, 329, 331, 343, 347, 825, 830, 831, 834, 861, 872, 937, 938], "q = (1, 0, 1/2)": [31, 33, 44, 50, 57, 58, 68, 68, 68, 74, 77, 79, 81, 81, 90, 94, 100, 107, 108, 118, 124, 142, 146, 147, 294, 307, 309, 320, 321, 330, 333, 336, 341, 352, 820, 822, 837, 839, 843, 887, 937, 938], "q = (1, 0, 0)": [33, 44, 45, 47, 48, 55, 61, 64, 68, 74, 80, 82, 83, 89, 98, 99, 104, 105, 109, 111, 120, 132, 143, 147, 297, 312, 315, 321, 325, 328, 331, 334, 343, 348, 819, 822, 839, 844, 848, 881, 937, 937], "q = (1/2, 1/2, 0)": [33, 42, 42, 47, 51, 56, 62, 62, 67, 72, 78, 85, 88, 91, 99, 103, 107, 109, 111, 117, 128, 136, 143, 149, 300, 307, 309, 315, 319, 326, 332, 336, 344, 348, 829, 830, 834, 837, 849, 880, 936, 937], "q = (1/2, 1/2, 1/2)": [45, 47, 50, 50, 57, 64, 65, 67, 68, 73, 81, 83, 85, 91, 98, 99, 101, 106, 112, 118, 129, 136, 143, 150, 300, 312, 313, 315, 319, 323, 332, 334, 342, 343, 824, 827, 842, 845, 847, 877, 936, 937]}, "dispersion_cm-1": {"(ζ, 0, 0)": {"ζ = 0": [0, 0, 0, 38, 40, 51, 57, 64, 70, 70, 72, 73, 92, 92, 100, 104, 107, 108, 113, 115, 126, 143, 145, 146, 294, 309, 313, 322, 325, 325, 327, 332, 350, 351, 825, 830, 830, 833, 848, 884, 937, 938], "ζ = 1/2*": [19, 25, 42, 43, 51, 52, 58, 60, 66, 69, 73, 78, 87, 94, 99, 100, 105, 107, 110, 119, 123, 136, 141, 149, 296, 312, 312, 322, 323, 326, 333, 335, 340, 353, 822, 824, 836, 839, 847, 883, 937, 938], "ζ = 1": [33, 44, 45, 47, 48, 55, 61, 64, 68, 74, 80, 82, 83, 89, 98, 99, 104, 105, 109, 111, 120, 132, 143, 147, 297, 312, 315, 321, 325, 328, 331, 334, 343, 348, 819, 822, 839, 844, 848, 881, 937, 937]}, "(0, ζ, 0)": {"ζ = 0": [0, 0, 0, 38, 40, 51, 64, 70, 70, 70, 72, 80, 91, 92, 100, 100, 104, 107, 113, 115, 128, 142, 146, 146, 304, 305, 313, 315, 322, 325, 325, 334, 350, 351, 825, 828, 830, 835, 848, 884, 937, 938], "ζ = 1/2*": [30, 39, 46, 51, 51, 56, 61, 62, 64, 74, 75, 85, 87, 89, 100, 106, 106, 111, 112, 118, 127, 137, 145, 147, 300, 306, 311, 318, 318, 323, 332, 342, 343, 347, 824, 830, 836, 841, 847, 881, 936, 937], "ζ = 1": [33, 44, 45, 47, 48, 55, 61, 64, 68, 74, 80, 82, 83, 89, 98, 99, 104, 105, 109, 111, 120, 132, 143, 147, 297, 312, 315, 321, 325, 328, 331, 334, 343, 348, 819, 822, 839, 844, 848, 881, 937, 937]}, "(0, 0, ζ)": {"ζ = 0": [0, 0, 0, 38, 40, 51, 57, 64, 70, 71, 72, 73, 91, 92, 100, 101, 104, 108, 113, 115, 131, 142, 145, 146, 294, 313, 314, 322, 323, 325, 325, 332, 350, 351, 825, 830, 830, 834, 848, 881, 937, 938], "ζ = 1/4*": [11, 12, 36, 37, 44, 53, 66, 66, 69, 72, 77, 77, 89, 91, 101, 101, 104, 105, 107, 120, 124, 137, 141, 155, 295, 311, 313, 322, 324, 325, 327, 331, 348, 349, 825, 830, 831, 834, 853, 878, 937, 938], "ζ = 1/2": [15, 21, 32, 41, 51, 63, 71, 73, 73, 75, 75, 82, 89, 90, 100, 102, 102, 104, 106, 108, 130, 132, 133, 161, 297, 308, 312, 321, 325, 327, 329, 331, 343, 347, 825, 830, 831, 834, 861, 872, 937, 938]}}, "density_of_states": {"bin_width_cm-1": 50, "percent_of_modes": [8, 29, 19, 1, 0, 2, 21, 1, 0, 0, 0, 0, 0, 0, 0, 0, 10, 4, 5]}, "mean_frequency_cm-1": 291, "mean_frequency_by_element_cm-1": {"Rb": 82, "W": 187, "O": 422}, "debye_temperature_of_the_mean_frequency_K": 559, "widest_gap_cm-1": 465, "branch_groups": [{"branches": 24, "range_cm-1": [0, 161], "kinetic_energy_percent": {"Rb": 50, "O": 31, "W": 19}}, {"branches": 10, "range_cm-1": [294, 354], "kinetic_energy_percent": {"O": 93}}, {"branches": 6, "range_cm-1": [819, 887], "kinetic_energy_percent": {"O": 88, "W": 12}}, {"branches": 2, "range_cm-1": [936, 939], "kinetic_energy_percent": {"O": 100}}], "zero_point_energy_meV_per_atom": 54.2, "vibrational_free_energy_meV_per_atom": {"50 K": 53, "100 K": 48, "200 K": 28, "298 K": -2, "600 K": -129, "1000 K": -354}, "vibrational_entropy_J_per_K_mol_atoms": {"50 K": 5.9, "100 K": 13.8, "200 K": 24.8, "298 K": 32.4, "600 K": 47.7, "1000 K": 59.8}, "isochoric_heat_capacity_J_per_K_mol_atoms": {"50 K": 8.9, "100 K": 13.7, "200 K": 18.0, "298 K": 20.2, "600 K": 23.2, "1000 K": 24.2}, "isochoric_specific_heat_at_298_K_J_per_g_K": 0.338, "mean_on_site_force_constant_N_per_m": {"Rb": 38, "W": 1076, "O": 259}, "rms_displacement_along_one_axis_at_298_K_Å": {"Rb": 0.149, "W": 0.122, "O": 0.169}, "rms_displacement_along_one_axis_at_0_K_Å": {"Rb": 0.053, "W": 0.037, "O": 0.073}, "rms_displacement_by_axis_at_298_K_Å": {"Rb": {"a": 0.146, "b": 0.162, "c": 0.139}, "W": {"a": 0.12, "b": 0.129, "c": 0.118}, "O": {"a": 0.161, "b": 0.187, "c": 0.161}}}, "ground_state": {"method": "r²SCAN", "program": "dft", "energy_above_hull_meV_per_atom": 0, "magnetic_order": "none"}, "notes_on_the_results": {"notes": ["The optical frequencies at Γ are without the shift of the longitudinal modes, which takes none above the highest.", "The zone's boundary is listed only where a wave doubles the cell. The softest mode there has 45% of its kinetic energy on W, 38% on Rb and 17% on O, and moves the atoms mostly along a. O moves furthest."]}, "run_times": {"this_property": ["r²SCAN single point, 27 runs (14 atoms, 48 k-points): 15 to 22 s each on 4 vCPUs (AMD EPYC), summing to 8.7 min.", "r²SCAN single point, 81 runs (28 atoms, 24 k-points): 9 to 18 s each on 16 vCPUs (AMD EPYC), summing to 18 min.", "r²SCAN DFPT permittivity and Born charges with their ground state (14 atoms, 36 k-points, further k-points of its own for the field's response): 13 s on 16 vCPUs (AMD EPYC).", "phonopy, phonon spectrum and thermal properties from given force constants (14 atoms): 6 s on 4 vCPUs (AMD EPYC).", "phonopy, phonon density of states from given force constants (14 atoms): 3 s on 4 vCPUs (AMD EPYC).", "phonopy, phonon dispersion from given force constants (14 atoms): 2 s on 4 vCPUs (AMD EPYC).", "Together these used 5.6 vCPU-hours."]}}